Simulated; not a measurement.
{"formula": "CaGeO3", "space_group": "I4_1/a", "property": "dielectric response", "method": {"name": "r²SCAN perturbation theory, at 0 K", "program": "dft", "known_error": "In our tests against measurements, in r²SCAN, electronic permittivities of main-group and closed-shell compounds were typically 4% too high (65 crystals), and static ones under 20 were 4% off (85, mostly measured at room temperature)."}, "notes": ["The indices and the reflectance, at normal incidence, hold well below the gap and above the vibrations, and the polarisability is by Clausius and Mossotti's relation. A single permittivity is a mean over directions, and the single index and the reflectance follow from the mean electronic permittivity. The principal indices are listed lowest first, and the birefringence is their spread.", "Tensors have x along a and y in the plane of a and b, and a Born tensor is that of the atom at its site's listed position, with a row for each direction of the field. An element's sites are numbered in the structure's order.", "The listed frequencies are harmonic, at Γ and transverse, with each degenerate set given once. Stability away from Γ wasn't calculated.", "The remaining notes are on the crystal's structure and ground state.", "The measured crystal that matches it was made under high pressure, and may be only metastable at normal pressure.", "The gap in r²SCAN is typically 20 to 30% too narrow, by our tests."], "structure": {"origin_choice": 2, "cell": {"a": 12.519, "c": 12.363}, "sites": [["Ca", "8c", 0, 0, 0], ["Ca", "8e", 0, 0.25, 0.373], ["Ca", "16f", 0.1244, 0.0034, 0.2473], ["Ge", "4a", 0, 0.25, 0.125], ["Ge", "4b", 0, 0.25, 0.625], ["Ge", "8d", 0, 0, 0.5], ["Ge", "16f", 0.1266, 0.0148, 0.7429], ["O", "16f", 0.0305, 0.0666, 0.8292], ["O", "16f", 0.0406, 0.1468, 0.5346], ["O", "16f", 0.0423, 0.4569, 0.3606], ["O", "16f", 0.0677, 0.3332, 0.0331], ["O", "16f", 0.1391, 0.4739, 0.5563], ["O", "16f", 0.1717, 0.0384, 0.0503]], "relaxed_in": "r²SCAN", "starting_structure": "a measured one from the Crystallography Open Database"}, "values": {"static_permittivity": 10.2, "electronic_permittivity": 3.42, "ionic_permittivity": 6.82, "refractive_index": 1.85, "principal_refractive_indices": [1.849, 1.85, 1.85], "birefringence": 0.001, "reflectance_below_the_gap": 0.089, "electronic_polarisability_Å3_per_formula_unit": 6.46, "static_permittivity_tensor": [[10.4, 0, 0], [0, 10.4, 0], [0, 0, 9.99]], "electronic_permittivity_tensor": [[3.42, 0, 0], [0, 3.42, 0], [0, 0, 3.42]], "born_charges_e": [{"site": "Ca1", "mean": 2.48, "tensor": [[2.56, 0.17, -0.09], [0.05, 2.45, 0.1], [-0.29, -0.04, 2.44]]}, {"site": "Ca2", "mean": 2.44, "tensor": [[2.32, 0.21, 0], [0.26, 2.3, 0], [0, 0, 2.7]]}, {"site": "Ca3", "mean": 2.46, "tensor": [[2.68, 0.02, -0.04], [-0.03, 2.38, -0.25], [-0.11, -0.27, 2.31]]}, {"site": "Ge1", "mean": 3.14, "tensor": [[2.95, -0.05, 0], [0.05, 2.95, 0], [0, 0, 3.51]]}, {"site": "Ge2", "mean": 3.36, "tensor": [[3.33, 0.34, 0], [-0.34, 3.33, 0], [0, 0, 3.43]]}, {"site": "Ge3", "mean": 4.3, "tensor": [[4.19, -0.48, 0.18], [-0.14, 4.47, 0.82], [0.4, 0.41, 4.23]]}, {"site": "Ge4", "mean": 3.24, "tensor": [[3.46, 0.08, 0.14], [0.16, 3.12, -0.16], [0.28, 0.27, 3.14]]}, {"site": "O1", "mean": -1.93, "tensor": [[-2.01, 0.07, 0.28], [0.12, -1.75, -0.14], [0.37, -0.19, -2.04]]}, {"site": "O2", "mean": -2.03, "tensor": [[-1.51, 0.01, 0.03], [0.09, -2.73, -0.68], [0.02, -0.51, -1.86]]}, {"site": "O3", "mean": -2.01, "tensor": [[-1.84, -0.07, 0.52], [-0.16, -1.59, 0.16], [0.62, 0.24, -2.58]]}, {"site": "O4", "mean": -2.0, "tensor": [[-1.94, -0.28, 0.26], [-0.3, -2.03, 0.32], [0.17, 0.26, -2.02]]}, {"site": "O5", "mean": -2.01, "tensor": [[-2.51, 0.57, 0.03], [0.44, -1.89, -0.01], [-0.03, -0.08, -1.65]]}, {"site": "O6", "mean": -1.94, "tensor": [[-2.16, -0.37, 0.26], [-0.29, -1.96, 0.14], [0.25, 0.23, -1.72]]}], "infrared_active_frequencies_cm-1": [95, 110, 114, 127, 127, 139, 147, 159, 160, 163, 170, 182, 191, 191, 204, 207, 225, 227, 229, 236, 237, 246, 257, 261, 270, 277, 283, 289, 297, 313, 319, 322, 331, 338, 346, 348, 354, 358, 369, 371, 387, 397, 409, 419, 427, 429, 465, 471, 486, 492, 495, 518, 537, 647, 661, 663, 678, 706, 710, 717, 740, 772, 793, 793, 806], "permittivity_that_each_adds": [0.19, 0.04, 0.01, 0.0, 0.07, 0.02, 0.11, 0.06, 0.0, 0.12, 0.16, 0.13, 0.0, 0.01, 0.08, 0.1, 0.24, 0.0, 0.0, 0.01, 0.02, 0.08, 0.34, 0.21, 0.64, 0.09, 0.22, 0.11, 0.07, 0.4, 0.53, 0.0, 0.2, 0.31, 0.27, 0.0, 0.04, 0.32, 0.03, 0.08, 0.04, 0.26, 0.07, 0.08, 0.08, 0.08, 0.03, 0.07, 0.01, 0.01, 0.02, 0.01, 0.01, 0.32, 0.01, 0.03, 0.19, 0.09, 0.0, 0.0, 0.03, 0.1, 0.01, 0.0, 0.0], "other_optical_frequencies_cm-1": [106, 128, 130, 131, 133, 142, 143, 144, 147, 153, 154, 157, 160, 161, 164, 175, 177, 177, 184, 191, 195, 201, 207, 209, 220, 223, 224, 226, 237, 241, 243, 244, 248, 251, 261, 263, 267, 281, 284, 288, 289, 294, 298, 303, 306, 308, 311, 315, 321, 321, 322, 323, 327, 333, 338, 341, 355, 359, 360, 365, 370, 371, 380, 383, 383, 383, 394, 398, 417, 422, 426, 433, 434, 442, 450, 452, 470, 478, 485, 487, 490, 502, 507, 507, 511, 515, 524, 609, 613, 632, 639, 644, 645, 712, 713, 719, 749, 754, 768, 770, 770, 772, 779, 781, 783, 789, 794, 797, 804, 815, 821], "highest_polar_longitudinal_frequency_cm-1": 819}, "measured": ["Measured on CaGeO3 (phase not stated): static permittivity 8.9 (ceramic, at 10 GHz).", "Measured on CaGeO3 (perovskite, Pnma): static permittivity 25 (approximate, decompressed high-pressure phase, infrared reflectivity)."], "ground_state": {"method": "r²SCAN", "program": "dft", "energy_above_hull_meV_per_atom": 0, "magnetic_order": "none"}, "notes_on_the_results": {"notes": ["Of the 6.82 that the ions add to the mean permittivity, 0.64 comes from the vibration at 270 cm⁻¹ (kinetic energy 35% Ge, 34% O and 31% Ca). The lowest vibration that adds 0.1 or more is at 95 cm⁻¹ (46% Ge, 30% Ca and 23% O), and adds 0.19. The polar vibrations' mean frequency, weighted by what each adds and taken over inverse squares, is 248 cm⁻¹.", "The lowest optical vibration's kinetic energy is 46% Ge, 30% Ca and 23% O, and the highest one's 84% O and 16% Ge.", "The structure's symmetry forbids piezoelectricity."]}, "run_times": {"this_property": ["r²SCAN DFPT Γ-point phonons, permittivity and Born charges with their ground state (80 atoms, 16 k-points, further k-points of its own for the field's response): 5.7 min on 16 vCPUs (AMD EPYC)."]}}